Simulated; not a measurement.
{"title": "A matched pair for the selective deposition of HfO₂: Hf(NMe₂)₄, with EtOH as the inhibitor, on W(110) and on AlN", "precursor": "Hf(NMe₂)₄ [tetrakis(dimethylamido)hafnium]", "inhibitor": "EtOH [ethanol]", "co-reactant": "H₂O [water]", "series": ["Selective deposition: Hf(NMe₂)₄ [tetrakis(dimethylamido)hafnium], after each inhibitor, on two surfaces. The first is bare W(110), and the second is AlN(0001), with NH₂ on three in four of the top Al atoms and NH₃ on the rest", "Selective deposition: Hf(NMe₂)₄ [tetrakis(dimethylamido)hafnium], after EtOH [ethanol], on two surfaces. The first is bare W(110), and the second is each member in turn"], "method": "Plane-wave PAW DFT, on periodic slabs. Learned potentials quenched any glass and proposed the poses and paths, and r²SCAN+rVV10 refined the lowest, so it gives the structures, bond lengths and charges. The other functionals' energies are single points on those structures, with hybrids only where the slab has a gap. A lower pose or path may exist, and only a few sorts of first reaction were searched. On a layer those were up to three sorts at what is left of the surface, and one attack on the inhibitor.", "known_errors": "Such calculations failed our test of whether they predict a measured selectivity. A kinetic rule, which we fixed beforehand, turned their energies into a call of growth on one surface, on the other, or with no selectivity. It was right for 22 of 50 published cases (44%), where always saying “no selectivity” is right for 25. Of the 25 selective cases it got 6 and had 3 backwards, and it called 9 of the other 25 selective. Where all the functionals agreed it was right for 19 of 38. On 24 further cases it got 11, as does that same guess. This tests the slabs, the energies and that rule together, and says nothing of any one energy's accuracy. The simpler comparisons of rates that are given here weren't tested themselves, and neither they nor the methods' agreement should be read as a forecast of whether or where a film grows. Each surface is one small, ideal patch, which is taken to stay as it is. A rate is that of the most reactive site that was found, however scarce, so a face with few such sites can seem as reactive as one with many. Steps, grain boundaries, dirt, later reactions, the precursor's decomposition in the gas and the growth of nuclei are left out, so a ratio of first steps' rates isn't a film's selectivity. This method's transition states missed our check against measurements: r²SCAN+rVV10 put 18 of 19, mostly of small molecules on silicon and metals, lower against the gas than experiments do, and was off by 0.38 eV on average (76% of their mean size, or 3.7 decades in a rate at 250 °C), and rev-vdW-DF2 by 0.30 eV (59%). A second check judged r²SCAN+rVV10's mean errors by pass marks that we fixed beforehand. Its measurements are mostly of small molecules, and its desorptions mostly of weakly bound ones, near 200 K. The 55 free-energy barriers to desorption from metals were 22% off, mostly too high, which passes, but is no better than guessing one value for all (rev-vdW-DF2 was 30% off, mostly too low, and misses). Without Au and Ag r²SCAN+rVV10's error is 32%, which would miss. The 31 on bare oxides and graphite were 18% off, which passes (rev-vdW-DF2 was 29% off, and misses). The 20 prefactors of desorption were 1.5 decades off, mostly too high, which only just passes, but is no better than guessing one value for all. The 16 free-energy barriers to a first reaction on metals were 26% off, mostly too low, which misses (rev-vdW-DF2 was 26% off, mostly too low, and misses). The 14 free-energy barriers to a layer's decomposition on metals were 51% off, mostly too high, which misses, and is no better than guessing one value for all (rev-vdW-DF2 was 50% off, and misses). The worst was four times too high, in a perfect layer that left its fragments no free site, and 3 more layers gave no value. The 10 chances that a precursor reacts at a collision were 4.2 decades off, too high in 8, which misses, and is no better than guessing one value for all (rev-vdW-DF2 was 4.0 decades off, too high in 8, and misses). About half of those references are our estimates from the dose that saturates a face, whereas the calculation is for its best site. The 12 chances that H₂ or CH₄ reacts at a collision with a metal were 1.6 decades off, too high in 12, which passes (rev-vdW-DF2 was 1.0 decades off, too high in 10, and passes). The 43 full layers' densities were 27% off, which misses. On metals the outcome was right for 42 of 43 molecules that react on heating, and 18 of 27 that leave whole, which misses. Another 5 of its slowest cases hadn't ended. No rate was checked for a precursor of Mo, Ru or Hf, on a native oxide, or for any precursor on a layer.", "definitions": "Energies are electronic ones, in eV, with no zero-point term. A binding energy, a top and a reaction energy count from the surface and the molecule apart, and are negative where they lie lower. A reaction's top is its highest saddle, or what stands in for one, and its products may lie higher still. Its barrier is that top above the whole molecule's bound state, as it's given. No barrier was searched between that state and the gas or a path's start, so the desorption barrier is taken as the binding's size. A reaction's values are those of the site where its path was followed, and its product may lie lower at another. A table of the fastest reaction's rates takes each method's own fastest at each temperature. But on a layer each reaction's way in from the gas was followed too, and gives the top where it's the harder step. A layer's loss counts from the intact layer, with any co-reactant apart. It's that of one of the better-held molecules, so a weaker one may go sooner, and the last ones later. A method that has no value for it is given r²SCAN+rVV10's in the fates. Those and the uptakes are a freshly dosed layer's, before any co-reactant. A star marks what is bound to the surface, and ·H a molecule or ligand that has taken up a hydrogen.", "rates": {"about": "Rates are by transition-state theory, from each named method's energies on r²SCAN+rVV10's structures, with a value for each temperature. The spread is the range of the methods' logarithms. rev-vdW-DF2 and optB88-vdW are close kin, so their agreement shows little. Gases are ideal, with their translation, rigid rotation, symmetry number and spin. Calculated vibrations are r²SCAN+rVV10's harmonic ones, of the whole molecule and of the surface's light atoms that it engages. A small imaginary one counts as real, and any under 50 cm⁻¹ is raised to that. Estimated vibrations come from a rule of ours, which turns a gas's rigid motions into soft vibrations and is fitted to calculated ones, so their prefactors are only typical ones. On 919 calculated states, most of them outside that fit, it misses the free energy's thermal part by 12% on average (about 13-fold in a rate at 280 °C), and by far more with bulky ligands, so it's shifted to match a like calculated state where there is one. For a bulky precursor that is bonded or reacting on an insulator's layer, that shift instead comes from fits of ours to how tightly its structure is held, made on about 4,000 calculated states. With each face left out in turn, they miss those states' thermal part by 5% on average (about threefold in a rate at 250 °C). They're less sure in the most crowded states, and at a top that is no saddle. On a conductor's layer the same fits are used, and are less sure, since they were made on insulators. They're corrected there by half of their mean miss on the clean face, for that precursor or else for others. Every site is taken to cover 0.2 nm², to match the calculated one, to ignore its neighbours and to trap each molecule that strikes it while it's empty. Desorption follows from that by detailed balance. “At once” marks a constant over kT/h, about 10¹³ s⁻¹, where this theory fails and no spread is given. A reaction's rate is how fast an unreacted site is converted for good, if that were its only reaction. A product can fall back until its by-product leaves, or until a further step uses it up, which is assumed to take a second. Only the time that a site spends unreacted is counted, so a rate can exceed that step's. A layer's group that leaves as a molecule counts as lost only once it's in the gas. An H atom that splits off an arriving molecule on a metal is assumed not to return. The rate includes the wait for a molecule, so it can't exceed the collisions, and methods that all reach that limit may still differ on the barrier. Tunnelling, other conformers and a weakly bound molecule's free gliding are left out, so the spread isn't the whole error. These are single steps on an ideal face, and not rates of growth.", "celsius": [150, 250, 350], "pressures_Pa": {"precursor": 10, "inhibitor": 100, "co-reactant": 100}}, "surfaces": {"W(110)": {"is": "bare W(110)", "work_function_eV": {"r²SCAN+rVV10": 4.99}}, "AlN": {"is": "AlN(0001), with NH₂ on three in four of the top Al atoms and NH₃ on the rest", "note": "The slab is undoped, so the field of the crystal's spontaneous polarisation isn't screened by carriers. Its lowest empty level lies at its back, which narrows its gap and can take an adsorbate's electron.", "slab's_band_edges_from_the_vacuum_eV": {"r²SCAN+rVV10": {"highest_filled": -5.23, "lowest_empty": -2.34}, "HSE06-D3(BJ)": {"highest_filled": -5.87, "lowest_empty": -2.4}}}}, "precursor_on_the_clean_surfaces": {"W(110)": {"cell": "1.13 nm², 64 atoms before the gas, 3×3 k-points and 510 eV", "whole_molecule": {"held_by": "3 bonds between its Hf and the face's W and 3 bonds between its N and the face's W", "shortest_distances_Å": {"its Hf to the face's W": 2.97, "its N to the face's W": 2.3}, "its_most_stretched_bond": "Hf–N, by 7%", "bader_charge_of_the_bound_molecule_e": -0.37, "binding_energy_eV": {"r²SCAN+rVV10": -4.02, "rev-vdW-DF2": -3.41, "optB88-vdW": -3.36, "spread": "0.66 eV (16%)"}, "vibrations": "calculated", "desorption": {"log10_rate_constant_per_second": {"r²SCAN+rVV10": [-23.7, -14.6, -8.5], "rev-vdW-DF2": [-16.6, -8.8, -3.6], "optB88-vdW": [-15.9, -8.3, -3.2], "spread": [7.8, 6.3, 5.3]}}}, "fastest_reaction_by_r²SCAN+rVV10_at_250_C": {"equation": "Hf(NMe₂)₄ → C₈H₂₃HfN₄* + H*, by C–H scission", "sort": "scission of one of its C–H bonds", "lengths_at_its_top_Å": {"C–H, parting": 1.48}, "bader_charge_of_the_gas's_atoms_at_its_end_e": -1.24, "barrier_eV": {"r²SCAN+rVV10": 0.4, "rev-vdW-DF2": 0.37, "optB88-vdW": 0.44, "spread": "0.07 eV (18%)"}, "top_eV": {"r²SCAN+rVV10": -3.62, "rev-vdW-DF2": -3.04, "optB88-vdW": -2.92, "spread": "0.70 eV (19%)"}, "reaction_energy_eV": {"r²SCAN+rVV10": -4.89, "rev-vdW-DF2": -4.13, "optB88-vdW": -3.96, "spread": "0.93 eV (19%)"}, "vibrations": "calculated", "log10_prefactor_per_second_at_250_C": 13.2}, "log10_rate_of_the_fastest_reaction_per_site_per_second": {"r²SCAN+rVV10": [4.1, 4.1, 4.0], "rev-vdW-DF2": [4.1, 4.1, 4.0], "optB88-vdW": [4.1, 4.1, 4.0], "spread": [0.0, 0.0, 0.0]}, "other_reactions": [{"equation": "Hf(NMe₂)₄ → Hf(NMe₂)₃* + NMe₂*", "doubts": ["Some of these results are doubtful; see the notes after them."], "r²SCAN+rVV10": {"reaction_energy_eV": -4.24}, "notes_on_the_results": {"doubts": ["At 250 °C its product mostly falls back.", "One of its bonds parts where no saddle was located, so its saddle is that of another stage."]}}]}, "AlN": {"cell": "1.00 nm², 144 atoms before the gas, 1×1 k-points and 510 eV", "whole_molecule": {"held_by": "no bond or hydrogen bond, going by distances", "shortest_distances_Å": {"its H to the face's H": 2.07}, "bader_charge_of_the_bound_molecule_e": 0.0, "binding_energy_eV": {"r²SCAN+rVV10": -0.78, "rev-vdW-DF2": -0.64, "optB88-vdW": -0.98, "HSE06-D3(BJ)": -0.8, "ωB97M-V": -0.89, "spread": "0.34 eV (44%)"}, "vibrations": "calculated", "desorption": {"log10_rate_constant_per_second": {"r²SCAN+rVV10": [11.8, "at once", "at once"], "rev-vdW-DF2": ["at once", "at once", "at once"], "optB88-vdW": [9.5, 11.5, 12.8], "HSE06-D3(BJ)": [11.6, "at once", "at once"], "ωB97M-V": [10.6, 12.4, "at once"]}}}, "fastest_reaction_by_r²SCAN+rVV10_at_250_C": {"equation": "N–H* + Hf(NMe₂)₄ → N–Hf(NMe₂)₃* + HNMe₂", "doubts": ["Some of these results are doubtful; see the notes after them."], "sort": "exchange of its NMe₂ with the face's N–H", "lengths_at_its_top_Å": {"N–H, parting": 1.39, "H–N, forming": 1.22, "Hf–N, forming": 2.54}, "barrier_eV": {"r²SCAN+rVV10": 0.66, "rev-vdW-DF2": 0.78, "optB88-vdW": 0.77, "HSE06-D3(BJ)": 0.74, "ωB97M-V": 0.71, "spread": "0.12 eV (18%)"}, "top_eV": {"r²SCAN+rVV10": -0.13, "rev-vdW-DF2": 0.14, "optB88-vdW": -0.21, "HSE06-D3(BJ)": -0.06, "ωB97M-V": -0.19, "spread": "0.35 eV (269%)"}, "reaction_energy_with_the_by_product_in_the_gas_eV": {"r²SCAN+rVV10": -1.3, "rev-vdW-DF2": -0.94, "optB88-vdW": -1.22, "HSE06-D3(BJ)": -1.4, "ωB97M-V": -1.63, "spread": "0.69 eV (53%)"}, "desorption_barrier_of_the_by_product_eV": "The products lie under 0.1 eV higher apart than where the path ended, which may be a strained state.", "vibrations": "calculated", "log10_prefactor_per_second_at_250_C": 11.1, "notes_on_the_results": {"doubts": ["A neighbouring proton served, and at the path's end its group hasn't got the reacting group's own in return.", "On its path the molecule comes near its periodic image, so the values include that contact."]}}, "log10_rate_of_the_fastest_reaction_per_site_per_second": {"r²SCAN+rVV10": [-4.1, -4.2, -4.2], "rev-vdW-DF2": [-7.3, -6.7, -6.3], "optB88-vdW": [-2.9, -3.2, -3.4], "HSE06-D3(BJ)": [-4.7, -4.6, -4.6], "ωB97M-V": [-2.8, -3.2, -3.5], "spread": [4.5, 3.5, 2.9]}}}, "inhibitor_on_the_clean_surfaces": {"W(110)": {"cell": "1.13 nm², 64 atoms before the gas, 3×3 k-points and 540 eV", "whole_molecule": {"held_by": "1 bond between its O and the face's W", "shortest_distances_Å": {"its O to the face's W": 2.19}, "bader_charge_of_the_bound_molecule_e": 0.0, "binding_energy_eV": {"r²SCAN+rVV10": -1.14, "rev-vdW-DF2": -0.96, "optB88-vdW": -1.0, "spread": "0.18 eV (16%)"}, "vibrations": "calculated", "desorption": {"log10_prefactor_per_second_at_250_C": 16.3, "log10_rate_constant_per_second": {"r²SCAN+rVV10": [4.0, 6.3, 7.9], "rev-vdW-DF2": [6.1, 8.0, 9.4], "optB88-vdW": [5.6, 7.7, 9.1], "spread": [2.1, 1.7, 1.5]}}}, "fastest_reaction_by_r²SCAN+rVV10_at_250_C": {"equation": "EtOH → OEt* + H*, by O–H scission", "sort": "scission of its O–H bond", "lengths_at_its_top_Å": {"O–H, parting": 1.18}, "bader_charge_of_the_gas's_atoms_at_its_end_e": -1.14, "reaction_energy_eV": {"r²SCAN+rVV10": -2.78, "rev-vdW-DF2": -2.43, "optB88-vdW": -2.44, "spread": "0.35 eV (13%)"}, "vibrations": "calculated", "log10_prefactor_per_second_at_250_C": 12.6}, "other_reactions": [{"equation": "EtOH → C₂H₅O* + H*, by C–H scission", "doubts": ["Some of these results are doubtful; see the notes after them."], "r²SCAN+rVV10": {"reaction_energy_eV": -1.9}, "notes_on_the_results": {"doubts": ["Its reaction energy is that of a lower form of the product, to which no way was calculated."]}}]}, "AlN": {"cell": "1.00 nm², 144 atoms before the gas, 1×1 k-points and 540 eV", "whole_molecule": {"held_by": "1 hydrogen bond between its H and the face's N", "shortest_distances_Å": {"its H to the face's N": 1.91}, "bader_charge_of_the_bound_molecule_e": -0.05, "binding_energy_eV": {"r²SCAN+rVV10": -0.48, "rev-vdW-DF2": -0.42, "optB88-vdW": -0.51, "HSE06-D3(BJ)": -0.45, "ωB97M-V": -0.46, "spread": "0.09 eV (19%)"}, "vibrations": "calculated", "desorption": {"log10_prefactor_per_second_at_250_C": 16.2, "log10_rate_constant_per_second": {"r²SCAN+rVV10": [11.7, 12.6, "at once"], "rev-vdW-DF2": [12.5, "at once", "at once"], "optB88-vdW": [11.4, 12.3, 12.9], "HSE06-D3(BJ)": [12.0, 12.8, "at once"], "ωB97M-V": [12.0, 12.8, "at once"], "spread": [1.1, null, null]}}}, "fastest_reaction_by_r²SCAN+rVV10_at_250_C": {"equation": "NH₂* + EtOH → OEt* + NH₃", "doubts": ["Some of these results are doubtful; see the notes after them."], "sort": "condensation of its O–H with the face's N–H group", "lengths_at_its_top_Å": {"O–H, parting": 2.09, "H–N, forming": 1.01, "Al–O, forming": 2.1}, "reaction_energy_with_the_by_product_in_the_gas_eV": {"r²SCAN+rVV10": -0.62, "rev-vdW-DF2": -0.56, "optB88-vdW": -0.64, "HSE06-D3(BJ)": -0.53, "ωB97M-V": -0.64, "spread": "0.11 eV (18%)"}, "vibrations": "calculated and estimated", "log10_prefactor_per_second_at_250_C": 12.9, "notes_on_the_results": {"doubts": ["Its top has no imaginary vibration among the atoms that were moved, so it's very flat, or needs more of the face to move."]}}}}, "inhibitor_layers": {"W(110)": {"form": "a layer of C₂H₅O from EtOH, held by O–W bonds (EtOH → C₂H₅O* + ½ H₂)", "molecules_in_the_cell": 10, "molecules_per_nm2": 6.7, "height_Å": 4.8, "bonds_to_the_face": {"O–W": {"for_each_molecule": 2.0, "mean_Å": 2.15}}, "share_of_the_face_hidden_from_above": 0.98, "widest_opening_from_above_Å": 0.6, "widest_opening_with_one_missing_Å": 1.3, "energy_of_adding_the_first_eV": {"r²SCAN+rVV10": -1.84, "rev-vdW-DF2": -1.68, "optB88-vdW": -1.75, "spread": "0.16 eV (9%)"}, "loss_by_heat": {"equation": "C₂H₅O* → C₂H₅* + O*", "doubts": ["Some of these results are doubtful; see the notes after them."], "top_eV": {"r²SCAN+rVV10": 0.79, "rev-vdW-DF2": 0.81, "optB88-vdW": 0.82, "spread": "0.03 eV (4%)"}, "reaction_energy_eV": {"r²SCAN+rVV10": -1.39, "rev-vdW-DF2": -1.13, "optB88-vdW": -1.13, "spread": "0.26 eV (19%)"}, "vibrations": "calculated and estimated", "log10_rate_of_crossing_its_top_per_molecule_per_second": {"r²SCAN+rVV10": [4.7, 6.3, 7.5], "rev-vdW-DF2": [4.4, 6.1, 7.3], "optB88-vdW": [4.2, 6.0, 7.2], "spread": [0.5, 0.3, 0.3]}, "notes_on_the_results": {"doubts": ["In C₂H₅O* → C₂H₅* + O* nothing was followed to the gas. Its products lie where the path ended, which may be far above their lowest places. So the molecule may decompose nearly as fast as it crosses that top.", "A path with a saddle 0.19 eV lower was passed over, for its poorer product or its other stages.", "The layer is crowded, in that its weakest molecule gains 1.1 eV less than a lone one in r²SCAN+rVV10. Any one molecule's loss can relieve that, so a fast loss may only thin the layer."]}}, "loss_by_H₂O": {"equation": "C₂H₅O* + H₂O → EtOH + OH*", "doubts": ["Some of these results are doubtful; see the notes after them."], "top_eV": {"r²SCAN+rVV10": -0.53, "rev-vdW-DF2": -0.34, "optB88-vdW": -0.36, "spread": "0.19 eV (36%)"}, "reaction_energy_with_the_by_product_in_the_gas_eV": {"r²SCAN+rVV10": -0.55, "rev-vdW-DF2": -0.47, "optB88-vdW": -0.39, "spread": "0.16 eV (29%)"}, "vibrations": "calculated", "log10_rate_per_molecule_per_second": {"r²SCAN+rVV10": [5.8, 5.6, 5.3], "rev-vdW-DF2": [5.2, 4.6, 4.0], "optB88-vdW": [5.4, 4.7, 4.2], "spread": [0.6, 1.0, 1.3]}, "notes_on_the_results": {"doubts": ["This is of H₂O's binding. The face has rearranged under the bound molecule, in that 1 of its W–O bonds parted. The binding includes that, and no barrier to it was searched for.", "The layer is crowded, in that its weakest molecule gains 1.1 eV less than a lone one in r²SCAN+rVV10. Any one molecule's loss can relieve that, so a fast loss may only thin the layer."]}}}, "AlN": {"no_layer": "No layer was built, since by r²SCAN+rVV10 the whole molecule leaves within a second even at 100 °C, and no reaction that was found would leave a lasting product within an hour at 1 kPa and up to 400 °C."}}, "precursor_on_a_full_layer": {"W(110)": {"note": "These take the layer as given, though r²SCAN+rVV10 doesn't show it to stay at 150 or 250 or 350 °C.", "cell": "1.48 nm², with 164 atoms in the slab and its layer, 2×2 k-points and a cutoff of 540 eV", "whole_molecule": {"held_by": "no bond or hydrogen bond, going by distances", "shortest_distances_Å": {"its Hf to an inhibitor's H": 3.27}, "height_of_its_Hf_above_the_undisturbed_layer's_highest_heavy_atom_Å": 3.2, "bader_charge_of_the_bound_molecule_e": 0.02, "binding_energy_eV": {"r²SCAN+rVV10": -0.73, "rev-vdW-DF2": -0.61, "optB88-vdW": -0.92, "spread": "0.31 eV (42%)"}, "vibrations": "estimated", "desorption": {"log10_rate_constant_per_second": {"r²SCAN+rVV10": [11.7, "at once", "at once"], "rev-vdW-DF2": ["at once", "at once", "at once"], "optB88-vdW": [9.4, 11.3, 12.5]}}}, "fastest_reaction_by_r²SCAN+rVV10_at_250_C": {"equation": "Hf(NMe₂)₄ → C₈H₂₃HfN₄* + H*, by C–H scission", "doubts": ["Some of these results are doubtful; see the notes after them."], "sort": "scission of one of its C–H bonds", "lengths_at_its_top_Å": {"C–H, parting": 1.79}, "barrier_eV": {"r²SCAN+rVV10": 2.17, "rev-vdW-DF2": 2.37, "optB88-vdW": 2.38, "spread": "0.21 eV (10%)"}, "top_eV": {"r²SCAN+rVV10": 1.44, "rev-vdW-DF2": 1.76, "optB88-vdW": 1.46, "spread": "0.32 eV (22%)"}, "reaction_energy_eV": {"r²SCAN+rVV10": 0.33, "rev-vdW-DF2": 0.55, "optB88-vdW": 0.28, "spread": "0.27 eV (82%)"}, "vibrations": "estimated", "log10_prefactor_per_second_at_250_C": 10.1, "notes_on_the_results": {"doubts": ["Its saddle wasn't followed down to the reactants and the products.", "Its product has a HfC₈H₂₃N₄ with no bond to the face or the layer. Whether that would stay wasn't calculated.", "The search moved inhibitors by up to 1.5 Å across the face, and the energies include that. No barrier to those moves was calculated, so the layer may block more than this shows."]}}, "log10_rate_of_the_fastest_reaction_per_site_per_second": {"r²SCAN+rVV10": [-20.9, -17.9, -15.9], "rev-vdW-DF2": [-24.8, -21.0, -18.5], "optB88-vdW": [-21.2, -18.1, -16.0], "spread": [3.9, 3.1, 2.6]}, "other_reactions": [{"equation": "Hf(NMe₂)₄ → Hf(NMe₂)₃* + NMe₂*", "doubts": ["Its way in between the inhibitors wasn't followed all the way from the gas, and may have a higher point.", "Some of these results are doubtful; see the notes after them."], "r²SCAN+rVV10": {"reaction_energy_eV": 2.04}, "notes_on_the_results": {"doubts": ["Its product has a HfC₆H₁₈N₃ with no bond to the face or the layer. Whether that would stay wasn't calculated.", "The search moved inhibitors by up to 2.9 Å across the face, and the energies include that. No barrier to those moves was calculated, so the layer may block more than this shows."]}}, {"equation": "[C₂H₅O]* + Hf(NMe₂)₄ → NMe₂* + [C₂H₅O]Hf(NMe₂)₃, where the inhibitor's group is in square brackets", "doubts": ["Some of these results are doubtful; see the notes after them."], "r²SCAN+rVV10": {"reaction_energy_with_the_by_product_in_the_gas_eV": -0.06}, "notes_on_the_results": {"doubts": ["Its saddle wasn't followed down to the reactants and the products.", "The surface without what leaves was built afresh from the undisturbed layer, which gave a lower form than the search's own. No path to that form was searched."]}}]}}, "precursor_on_a_layer_with_one_molecule_missing": {"W(110)": {"note": "These take the layer as given, though r²SCAN+rVV10 doesn't show it to stay at 150 or 250 or 350 °C.", "cell": "1.48 nm², with 156 atoms in the slab and its layer, 2×2 k-points and a cutoff of 540 eV", "whole_molecule": {"held_by": "no bond or hydrogen bond, going by distances", "shortest_distances_Å": {"its N to an inhibitor's H": 2.54}, "height_of_its_Hf_above_the_undisturbed_layer's_highest_heavy_atom_Å": 3.5, "bader_charge_of_the_bound_molecule_e": 0.02, "binding_energy_eV": {"r²SCAN+rVV10": -0.71, "rev-vdW-DF2": -0.57, "optB88-vdW": -0.84, "spread": "0.27 eV (38%)"}, "vibrations": "estimated", "desorption": {"log10_rate_constant_per_second": {"r²SCAN+rVV10": [11.9, "at once", "at once"], "rev-vdW-DF2": ["at once", "at once", "at once"], "optB88-vdW": [10.4, 12.1, "at once"]}}}, "fastest_reaction_by_r²SCAN+rVV10_at_250_C": {"equation": "Hf(NMe₂)₄ → C₈H₂₃HfN₄* + H*, by C–H scission", "doubts": ["Some of these results are doubtful; see the notes after them."], "sort": "scission of one of its C–H bonds", "lengths_at_its_top_Å": {"C–H, parting": 1.89}, "barrier_eV": {"r²SCAN+rVV10": 1.36, "rev-vdW-DF2": 1.46, "optB88-vdW": 1.44, "spread": "0.10 eV (7%)"}, "reaction_energy_eV": {"r²SCAN+rVV10": 0.48, "rev-vdW-DF2": 0.84, "optB88-vdW": 0.58, "spread": "0.36 eV (75%)"}, "vibrations": "estimated", "log10_prefactor_per_second_at_250_C": 10.7, "notes_on_the_results": {"doubts": ["By r²SCAN+rVV10 at 250 °C its H could return within a second, so its rate holds only if that H is carried off.", "The search met a form of the layer that lies 0.21 eV below the one that it was given, and its energies count from that."]}}, "log10_rate_of_the_fastest_reaction_per_site_per_second": {"r²SCAN+rVV10": [-11.0, -9.8, -8.9], "rev-vdW-DF2": [-14.0, -12.3, -11.1], "optB88-vdW": [-10.7, -9.4, -8.6], "spread": [3.3, 2.9, 2.5]}, "notes_on_the_results": {"doubts": ["The search met a form of the layer that lies 0.21 eV below the one that it was given, and its energies count from that."]}}}, "comparison": {"about": "These are calculated steps on ideal slabs, and no forecast of whether or where a film grows, even where the methods agree. A rule that we built on such steps called 22 of 50 published cases of selective deposition rightly (44%), where always saying “no selectivity” gets 25. What follows comes from the same states as the rates above. The precursor's uptake is how often an empty site gains it for at least a second. Where the bound molecule stays that long, every collision is assumed to count, less any that a calculated saddle before that state turns back. Otherwise it's the collisions times the chance of its likeliest reaction that leaves its central atom there. It has a range where a product can fall back or carry that atom off, or where the whole molecule, if it ignored its neighbours, would fill most sites but leaves within a second, as the further step that uses that state up takes a second or no time. Where r²SCAN+rVV10 has a by-product leave within that second, its calculated exit is the further step, and gives no range. By our own criterion the inhibitor stays where a lone molecule takes the layer's form within 100 s at 100 Pa, and then can't return to the gas within a second. A form that loses an H to a metal, or an acidic one to a bare metallic nitride's N or a metal's adsorbed O (whose hop to the metal is assumed), stays instead unless it's over 0.2 eV uphill in free energy, with that H adsorbed or gone as H₂ at 0.1 Pa, and always where we lack the H's energy. The layer is then taken to be complete, unless heat removes one of its molecules, or takes one over the top of a scission on a metal (other than a β hydrogen's), within a second, which may only thin it, and the precursor then has no rate. Nor has it where a form that wouldn't last crosses such a top, or loses one of two fragments other than H, sooner than it returns to the gas. Otherwise, where no form stays the surface is taken to be clean, though a few molecules may still break there, and where only another form does, whose layer wasn't calculated, the precursor has no rate. A layer is full by our own cut-off on what a further molecule gains, and a missing molecule's site is as it was before the inhibitor came. Further bonds, cross-links and reactions of a molecule's leftover ligands are left out, and only a few sorts of loss were searched. A form that has given off a by-product is assumed not to return, though on a hydroxylated oxide it might, by taking a neighbouring OH's proton.", "the_inhibitor's_fate": {"W(110)": {"r²SCAN+rVV10": ["thins or decomposes", "thins or decomposes", "thins or decomposes"], "rev-vdW-DF2": ["thins or decomposes", "thins or decomposes", "thins or decomposes"], "optB88-vdW": ["thins or decomposes", "thins or decomposes", "thins or decomposes"]}, "AlN": {"r²SCAN+rVV10": ["reacts too slowly to stay", "reacts too slowly to stay", "reacts too slowly to stay"], "rev-vdW-DF2": ["reacts too slowly to stay", "reacts too slowly to stay", "reacts too slowly to stay"], "optB88-vdW": ["reacts too slowly to stay", "reacts too slowly to stay", "reacts too slowly to stay"], "HSE06-D3(BJ)": ["reacts too slowly to stay", "reacts too slowly to stay", "reacts too slowly to stay"], "ωB97M-V": ["reacts too slowly to stay", "reacts too slowly to stay", "reacts too slowly to stay"]}}, "log10_of_the_precursor's_uptake_on_W(110)_over_that_on_AlN": {"without the inhibitor": {"r²SCAN+rVV10": [8.2, 8.2, 8.2], "rev-vdW-DF2": [11.4, 10.8, 10.4], "optB88-vdW": [7.1, 7.3, 7.4], "spread": [4.3, 3.5, 3.0]}}, "at_250_C": {"the inhibitor": "By r²SCAN+rVV10, on W(110) the inhibitor thins or decomposes, and on AlN it reacts too slowly to stay. On W(110) heat breaks up a better-held molecule of the layer in very roughly 10^-6 s (C₂H₅O* → C₂H₅* + O*, -1.4 eV), though its fragments may rejoin. What that leaves can differ from the calculated gap. On W(110) H₂O removes a better-held molecule of the layer in about 10^-6 s (C₂H₅O* + H₂O → EtOH + OH*, -0.5 eV), which may only thin it, as it's crowded. What that leaves can differ from the calculated gap.", "without the inhibitor": "By r²SCAN+rVV10, on W(110) the precursor binds by 4.0 eV and stays, and is assumed to be taken up at every collision, which is an upper limit, as any barrier on its way in is left out. On AlN the precursor is taken up by reacting (N–H* + Hf(NMe₂)₄ → N–Hf(NMe₂)₃* + HNMe₂), at about 10^-4 s⁻¹. Its calculated uptake is at least tenfold faster on W(110) by all 3 methods."}}, "run_times": {"about": "Measured hours of all the calculations that this pair draws on, most of which other records share. A card is a GPU.", "programs": ["dft", "dft", "PET-MAD-S 1.6.0", "simple-dftd3 1.7"], "r²SCAN+rVV10": {"core_hours": 1687.15}, "rev-vdW-DF2": {"core_hours": 183.4}, "optB88-vdW": {"core_hours": 179.0}, "HSE06-D3(BJ)": {"core_hours": 0.14, "card_hours": 0.05}, "ωB97M-V": {"core_hours": 0.4, "card_hours": 0.08}, "searches, and other runs": {"core_hours": 659.61, "card_hours": 0.23}}}